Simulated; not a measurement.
{"formula": "BiI3", "space_group": "R-3", "property": "the gap in a hybrid whose share of exact exchange follows the crystal's screening", "method": {"name": "a dielectric-dependent hybrid, starting from the crystal as relaxed in r²SCAN+rVV10", "program": "dft", "run_in": "DD-r²SCANH with spin–orbit coupling", "in_general": "DD-r²SCANH is r²SCAN with a share 1/ε∞ of exact exchange at every range. Elements beyond Ni bring spin–orbit coupling, except beside some lanthanides. Zero-point motion, narrowing wide gaps by up to 1 eV, is omitted. Allowing for both, over 39 solids (Riemelmoser et al., 2026, Nat. Commun. 17, 8323) its mean error was 0.1 eV for gaps under 4.5 eV and 0.4 above. HSE06 rivals it only below 2 eV. The DFT code gives the permittivity and the levels, and our own scripts find the band edges among them.", "caveats": ["This hybrid has no fitted number, but its authors chose r²SCAN as its base by agreement with measured band gaps, and this crystal may have been among those compared."]}, "values": {"band_gap_by_DD-r²SCANH_in_eV": 2.19, "excess_of_the_least_direct_gap_over_the_band_gap_by_DD-r²SCANH_in_eV": 0.09, "electronic_permittivity_by_r²SCAN": 6.07}, "structure": {"cell": {"a": 7.55, "c": 20.871}, "sites": [["Bi", "6c", 0, 0, 0.1666], ["I", "18f", 0.0033, 0.3353, 0.9198]], "relaxed_in": "r²SCAN+rVV10", "starting_structure": "a measured one from the Crystallography Open Database"}, "notes_on_the_results": {"notes": ["The DFT code calculated the crystal as relaxed in r²SCAN+rVV10, with no atom moved, in the dielectric-dependent hybrid DD-r²SCANH, which here is r²SCAN with 16.5% exact exchange at every range.", "That share is the inverse of the electronic permittivity, which by perturbation theory in r²SCAN is 6.07, the mean of the principal values 5.19, 6.51 and 6.51.", "Band gap in DD-r²SCANH, with spin–orbit coupling: 2.19 eV, indirect, from a point near k = (0.09, 0.11, 0.76) to a point near k = (0, 0, 0.5). At their nearest, the two edges' k-points lie 0.18 Å⁻¹ apart. The least direct gap is 2.28 eV, at a point near k = (0, 0, 1). Without the coupling the band gap is 3.52 eV. Here k is in the reciprocal axes of the conventional cell."]}, "run_times": {"this_calculation": ["r²SCAN DFPT permittivity and Born charges with their ground state (8 atoms, 4×4×4 k-mesh, 4×4×4 k-mesh for the density and further k-points of its own for the field's response): 15 s on 16 vCPUs (AMD EPYC).", "r²SCAN-based global hybrid single point with band energies (8 atoms, 3×3×3 k-mesh, bands at 6 k-points): 43 s on 16 vCPUs (AMD EPYC).", "r²SCAN+SOC single point with band energies (8 atoms, 25 k-points, with a search for the band edges over many further k-points): 19 s on 16 vCPUs (AMD EPYC).", "r²SCAN-based global hybrid+SOC single point with band energies (8 atoms, 3×3×3 k-mesh, bands at 4 k-points): 2.6 min on 32 vCPUs (AMD EPYC).", "Together these used 1.7 vCPU-hours."]}}